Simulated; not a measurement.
{"formula": "CaLa2Ni4Al2", "space_group": "C2/m", "property": "electric field gradients and quadrupole couplings", "method": {"name": "r²SCAN", "program": "our DFT code", "known_error": "In our tests on 74 crystals, 83 quadrupole couplings of various elements lay typically 10% from the measured ones, and within 25% four times in five, though small ones can be far off."}, "notes": ["The gradients are for atoms at rest. Vzz is the tensor's principal value of largest size. A coupling is the size of eQVzz/h, for the isotope's tabulated quadrupole moment Q (Stone, IAEA, INDC(NDS)-0833, 2021). A site's number counts its element's sites in the structure's order."], "caution": "Some of these results are doubtful; see the notes after them.", "structure": {"cell": {"a": 10.403, "b": 4.164, "c": 8.23, "beta": 98.78}, "sites": [["Ca", "2a", 0, 0, 0], ["La", "4i", 0.3806, 0, 0.6236], ["Ni", "4i", 0.0909, 0, 0.6396], ["Ni", "4i", 0.2543, 0, 0.911], ["Al", "4i", 0.3202, 0, 0.2055]], "relaxed_in": "r²SCAN", "starting_structure": "a calculated one from the Open Quantum Materials Database"}, "values": {"sites": {"Ca": {"Vzz_1e21_V_per_m2": -3.77, "asymmetry": 0.17, "isotope": "43Ca", "quadrupole_coupling_size_MHz": 3.72, "highest_NQR_line_MHz": 0.796}, "La": {"Vzz_1e21_V_per_m2": 6.69, "asymmetry": 0.18, "isotope": "139La", "quadrupole_coupling_size_MHz": 33.3, "highest_NQR_line_MHz": 7.12}, "Ni1": {"Vzz_1e21_V_per_m2": 5.47, "asymmetry": 0.87, "isotope": "61Ni", "quadrupole_coupling_size_MHz": 21.4, "highest_NQR_line_MHz": 12.0}, "Ni2": {"Vzz_1e21_V_per_m2": 5.6, "asymmetry": 0.21, "isotope": "61Ni", "quadrupole_coupling_size_MHz": 21.9, "highest_NQR_line_MHz": 11.1}, "Al": {"Vzz_1e21_V_per_m2": 3.75, "asymmetry": 0.3, "Vzz_axis": "at 84° to its shortest bond (to Ni)", "isotope": "27Al", "quadrupole_coupling_size_MHz": 13.3, "highest_NQR_line_MHz": 3.92}}}, "ground_state": {"method": "r²SCAN", "program": "our DFT code", "energy_above_hull_meV_per_atom": 30, "magnetic_order": "none"}, "notes_on_the_results": {"notes": ["By Löwdin's projections, Al's p orbital along the axis of Vzz holds 0.79 electrons, and the two across it 0.89 each on average. These counts move charge from anions to cations, so they compare only between sites with like neighbours, and to about 0.03 electron. In our tests an imbalance of under 0.2 electron followed the gradient poorly.", "The gradient at Ni1 and Ni2 is less sure than the known error says. In our repeats of gradients over 0.3 × 10²¹ V/m² that passed our other checks, our DFT code's and VASP's sizes differed by over a quarter at 17 of 48 sites of Ni and 12 of 44 of Ir, against 4% of all others.", "At Ca, La, Ni1 and Ni2, a coarser mesh of k-points may change the gradient by up to a quarter, or by 0.04 × 10²¹ V/m² where it is small.", "Where the asymmetry is near 1, Vzz's sign and axis say little."]}, "run_times": {"this_property": ["Our DFT code, r²SCAN single point with electric field gradients, 2 runs (9 atoms): 25 s (1,176 k-points) and 48 s (2,430 k-points) on 16 vCPUs (AMD EPYC).", "Our DFT code, r²SCAN single point (9 atoms, 480 k-points): 16 s on 16 vCPUs (AMD EPYC).", "Together these used 24 vCPU-minutes."]}}